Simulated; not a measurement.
{"formula": "Ti2Co2Pt2ZnAl", "space_group": "P-4m2", "property": "plasma frequency and Fermi velocity", "method": {"name": "r²SCAN", "program": "The DFT code and BoltzTraP2 26.3.1", "known_error": "In our tests on 28 metals, its plasma frequencies missed the measured ones by 13% in the median and were mostly too high, most of all in the magnets Fe and FeSn, at 1.7 and 2.6 times the measured."}, "notes": ["BoltzTraP2 interpolated the bands from 324 irreducible k-points. The sums over the Fermi surface are at 300 K, without spin–orbit coupling. The plasma frequency is Drude's, unscreened. All electrons are taken to have one mean free path λ, which isn't calculated. Correlations that make electrons heavier are left out.", "These are the figures of the magnetic order that is given, and can change much with that order.", "The remaining notes are on the crystal's structure and ground state.", "r²SCAN can give a metal moments that are too large, or that the real one lacks, and can choose the wrong order."], "values": {"plasma_frequency_eV": 2.9, "rms_fermi_velocity_1e5_m_per_s": 3.62, "resistivity_times_mean_free_path_1e-16_ohm_m2": 22.1, "lowest_plasma_frequency_eV": 2.74, "highest_plasma_frequency_eV": 2.98, "resistivity_times_mean_free_path_along_best_axis_1e-16_ohm_m2": 21.5, "resistivity_times_mean_free_path_along_worst_axis_1e-16_ohm_m2": 23.5}, "structure": {"cell": {"a": 4.277, "c": 6.055}, "sites": [["Ti", "1a", 0, 0, 0], ["Ti", "1c", 0.5, 0.5, 0.5], ["Co", "2g", 0, 0.5, 0.2491], ["Pt", "2g", 0, 0.5, 0.7441], ["Zn", "1b", 0.5, 0.5, 0], ["Al", "1d", 0, 0, 0.5]], "relaxed_in": "r²SCAN", "starting_structure": "a calculated one from the Open Quantum Materials Database"}, "ground_state": {"method": "r²SCAN", "program": "dft", "energy_above_hull_meV_per_atom": 0, "magnetic_order": "antiferromagnetic"}, "notes_on_the_results": {"notes": ["The plasma frequency is 2.98 eV in the ab plane and 2.74 along c, with a root mean square of 2.90. On their own k-mesh, these sums have 0.34 states per eV and atom at the Fermi level.", "The resistivity times λ is 21.5 × 10⁻¹⁶ Ω m² in the ab plane and 23.5 along c, with a harmonic mean of 22.1."]}, "run_times": {"this_property": ["r²SCAN single point with band energies, 3 runs (8 atoms, 768 k-points, spin-polarised): from 25 s (bands at 123 k-points) to 35 s (bands at 320 k-points) on 16 vCPUs (AMD EPYC), summing to 95 s.", "BoltzTraP2, band interpolation and Boltzmann transport, 2 runs (8 atoms, 10 bands): 4 s (123 irreducible k-points) and 4 s (324 irreducible k-points) on 4 vCPUs (Intel Xeon).", "Together these used 26 vCPU-minutes."]}}